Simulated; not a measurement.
{"formula": "AgPuF5", "space_group": "C2/c", "property": "orbital make-up of the electronic states", "method": {"name": "r²SCAN+U (U = 1 eV on Pu), with Löwdin's projections of the states", "program": "dft", "known_error": "We haven't tested it with a U on an f shell, and without a U another choice of orbitals often changes a share by 10 to 60% of itself, and typically moves a centre by 0.1 eV, or by 0.3 for an early metal's d and 0.7 for a metal's p."}, "notes": ["The DFT code projects the states on free atoms' orbitals, made orthogonal by Löwdin's method, and our own script averages over energy, so counts and shares are approximate.", "A shell's centre is the mean energy of the middle 80% of its filled states, over all its element's atoms, and its marks are the means around their 10% and 90% points. Its count includes its share of the bonds, so a formally empty shell has one too.", "What a shell has below the lowest energy that is counted, as in the 2s bands of N, O and F, is left out, so its count can be short.", "Energies are from the valence-band top, and states are counted down to −12 eV. A shell may have gaps between its marks, so its centre is a mean and needn't be a level. Weight in a distant band can pull a mark far out, and the centre too.", "The U lowers the filled states of the shell that it acts on and raises the empty ones, so these figures depend on its size.", "In reality the 5f states of Pu are much changed by spin–orbit coupling and by correlation, which are left out, so their figures are only a rough guide.", "The shares of the highest filled and the lowest empty state are means over any states that are degenerate with them. Those within 0.3 eV can differ, since a flatter band nearby can outweigh that state.", "The rest of the states lies in shells that aren't named, such as most elements' outer s, or in no orbital, as between the atoms. Most metals' empty p shells aren't projected on, so their neighbours' counts and shares take in part of that weight.", "The d shell of Pu is wide enough to take in part of the neighbours' states, so its weight in the filled states can be too high.", "The remaining notes are on the crystal's structure and ground state.", "r²SCAN+U can choose the wrong magnetic order, or give one to a crystal that really has none."], "caution": "The crystal's structure or ground state is in some doubt; see the notes after the results.", "structure": {"cell": {"a": 6.502, "b": 7.272, "c": 8.525, "beta": 93.46}, "sites": [["Ag", "4e", 0, 0.4923, 0.25], ["Pu", "4a", 0, 0, 0], ["F", "4e", 0, 0.8871, 0.25], ["F", "8f", -0.146, 0.2132, 0.3648], ["F", "8f", 0.1917, 0.5904, 1.044]], "relaxed_in": "r²SCAN+U (U = 1 eV on Pu)", "starting_structure": "a calculated one from the Alexandria database"}, "values": {"filled_shells": {"Ag 4d": {"electrons_per_atom": 9.9, "centre_eV": -0.6, "lower_mark_eV": -2.1, "upper_mark_eV": -0.1}, "Pu 6d": {"electrons_per_atom": 1.1, "centre_eV": -4.73, "lower_mark_eV": -5.4, "upper_mark_eV": -3.2}, "Pu 5f": {"electrons_per_atom": 4.7, "centre_eV": -1.91, "lower_mark_eV": -4.2, "upper_mark_eV": -0.9}, "F 2p": {"electrons_per_atom": 5.5, "centre_eV": -3.85, "lower_mark_eV": -5.1, "upper_mark_eV": -2.4}}, "shares_within_0.3_eV_of_the_valence_band_top_percent": {"Ag 4d": 81, "F 2p": 14, "Pu 5f": 3, "the rest": 1}, "shares_within_0.3_eV_of_the_conduction_band_bottom_percent": {"Pu 5f": 91, "F 2p": 6, "Ag 4d": 1, "the rest": 2}, "shares_of_the_highest_filled_state_percent": {"Ag 4d": 73, "F 2p": 19, "Pu 5f": 6, "the rest": 1}, "shares_of_the_lowest_empty_state_percent": {"Pu 5f": 93, "F 2p": 3, "Ag 4d": 1, "the rest": 3}, "other_spins_edge_below_the_valence_band_top_eV": 0.06, "other_spins_edge_above_the_conduction_band_bottom_eV": 1.08, "top_and_bottom_have_opposite_spins": false}, "ground_state": {"method": "r²SCAN+U", "program": "dft", "energy_above_hull_meV_per_atom": 104, "magnetic_order": "ferromagnetic", "kind_of_order_is_decided_in_this_method": false}, "notes_on_the_results": {"notes": ["The remaining notes are on the crystal's structure and ground state.", "The crystal's relaxation moved far from the starting structure.", "The ground state's moments on plutonium are the spins alone, without the orbital moments that spin–orbit coupling brings. The real moments on plutonium, and their order, may be quite different, or they may vanish.", "The magnetic order is undecided, since the lowest states are too close to rank with confidence.", "The electrons with a U may settle in several states, and this is the lowest that a search found in this cell."]}, "run_times": {"this_property": ["r²SCAN+U single point with density of states (14 atoms, 75 k-points, 1,008-point k-mesh for the density of states, spin-polarised): 72 s on 16 vCPUs (Intel Xeon)."]}}